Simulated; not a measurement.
{"formula": "MnAu6Ga", "space_group": "C2/m", "property": "relaxed structure and formation energy", "method": {"name": "r²SCAN", "program": "dft", "known_error": "On magnetic metals in our tests, it missed measured formation enthalpies by 0.08 eV per atom and volumes by 2% on average. Its competing phases and elements may have used any of our builds. Put on one zero, their energies agreed within 0.13 meV per atom in nine of ten, but about one magnetic run in fifty ended in another state."}, "notes": ["A learned potential took the relaxation's first steps, and DFT finished it. No distortion of lower symmetry was looked for, except any that an order of spins or orbitals brings, so the crystal may be unstable against one.", "The values with spin–orbit coupling rest on a further run, with no atom moved and the spins started along c. All the others leave it out.", "The hull is built from a list of measured and predicted phases of these elements, in the same method. Most of those were relaxed by a learned potential and then loosely by DFT, which in a few left the potential's cell as it was.", "In our tests the cohesive energies of 22 transition metals missed by 0.4 eV per atom on average, and a compound carries its elements' errors in proportion.", "The states at the Fermi level are averaged over about 0.1 eV.", "A label such as Au1 counts that element's sites, in the structure's order.", "The formation energy is relative to antiferromagnetic δ-Mn (lower in r²SCAN than its usual form), fcc Au and α-Ga.", "Our list of phases has no other structure of this formula, so none was compared.", "r²SCAN can give a metal moments that are too large, or that the real one lacks, and can choose the wrong order."], "caution": "Some of these results are doubtful; see the notes after them.", "structure": {"cell": {"a": 9.289, "b": 4.125, "c": 7.735, "beta": 112.06}, "sites": [["Mn", "2a", 0, 0, 0], ["Au", "4i", 0.2165, 0, 0.3637], ["Au", "4i", 0.2625, 0, 0.8805], ["Au", "4i", 0.4832, 0, 0.2626], ["Ga", "2c", 0, 0, 0.5]], "relaxed_in": "r²SCAN", "before_relaxation": {"source": "a calculated one from the Alexandria database", "space_group": "C2/m", "cell": {"a": 9.367, "b": 4.188, "c": 7.799, "beta": 113.18}, "sites": [["Mn", "2a", 0, 0, 0], ["Au", "4i", 0.2239, 0, 0.3649], ["Au", "4i", 0.2573, 0, 0.8785], ["Au", "4i", 0.4894, 0, 0.2585], ["Ga", "2c", 0, 0, 0.5]]}}, "values": {"formation_energy_eV_per_atom": -0.147, "energy_above_hull_meV_per_atom": 36, "cohesive_energy_eV_per_atom": 3.47, "band_gap_eV": 0.0, "states_at_fermi_level_per_eV_per_atom": 0.28, "unenhanced_sommerfeld_coefficient_mJ_per_K2_per_mol_of_atoms": 0.67, "density_g_per_cm3": 15.8, "volume_Å3_per_atom": 17.17, "magnetic_order": "ferromagnetic", "kind_of_order_is_decided_in_this_method": false, "net_moment_μB_per_formula_unit": 4.55, "formation_energy_with_spin_orbit_eV_per_atom": -0.155, "band_gap_with_spin_orbit_eV": 0.0, "states_at_fermi_level_with_spin_orbit_per_eV_per_atom": 0.3, "dimensions_of_bonding": 3, "is_polar": false, "nearest_neighbours_Å": {"Au–Ga": 2.6, "Mn–Au": 2.78, "Au–Au": 2.84}, "neighbours": {"Mn": "12 Au (2 at 2.78, 6 at 2.91 and 4 at 2.94 Å) [cuboctahedron]", "Au1": "3 Ga (1 at 2.60 and 2 at 3.20 Å), 1 Mn at 2.78 Å and 8 Au at 2.85 to 3.18 Å [cuboctahedron]", "Au2": "8 Au at 2.84 to 2.96 Å, 3 Mn at 2.91 Å and 1 Ga at 3.04 Å [cuboctahedron]", "Au3": "2 Ga at 2.73 Å, 8 Au at 2.86 to 3.18 Å and 2 Mn at 2.94 Å", "Ga": "12 Au at 2.60 to 3.20 Å [distorted cuboctahedron]"}, "shortest_distances_of_other_pairs_Å": {"Mn–Ga": 3.87}, "lowest_mixture_of_other_formulas": [{"formula": "MnAu4", "space_group": "I4/m", "share_of_atoms": 0.625, "formation_energy_eV_per_atom": -0.199, "structure_is_from": "the Materials Project"}, {"formula": "Au3Ga2", "space_group": "Pnma", "share_of_atoms": 0.312, "formation_energy_eV_per_atom": -0.187, "structure_is_from": "Alexandria"}, {"formula": "Au", "share_of_atoms": 0.062}], "energy_above_that_mixture_meV_per_atom": 36}, "notes_on_the_results": {"notes": ["The magnetic order is undecided, since the lowest states are too close to rank with confidence."]}, "run_times": {"relaxation_and_ground_state": ["The learned potential PET-OMat, first guess at the structure, which DFT may not use (8 atoms): 8 s on 4 vCPUs (AMD EPYC).", "r²SCAN single point (8 atoms, 72 k-points, spin-polarised): 14 s on 4 vCPUs (AMD EPYC).", "r²SCAN single point, 11 runs (spin-polarised): from 10 s (8 atoms, 375 k-points, light settings) to 86 s (32 atoms, 120 k-points, light settings) on 16 vCPUs (AMD EPYC), summing to 4.7 min.", "r²SCAN relaxation, 4 runs (spin-polarised): from 21 s (8 atoms, 288 k-points, 6 steps) to 54 s (16 atoms, 405 k-points, 6 steps) on 16 vCPUs (AMD EPYC), summing to 2.4 min.", "r²SCAN single point with band energies (8 atoms, 810 k-points, bands at 418 k-points, spin-polarised): 34 s on 16 vCPUs (AMD EPYC).", "r²SCAN single point with density of states (8 atoms, 144 k-points, 1,152-point k-mesh for the density of states, spin-polarised): 16 s on 16 vCPUs (AMD EPYC).", "r²SCAN+SOC single point with density of states (8 atoms, 144 k-points, 1,152-point k-mesh for the density of states): 51 s on 16 vCPUs (AMD EPYC).", "Together these used 2.4 vCPU-hours."]}}